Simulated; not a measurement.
{"formula": "CrO(OH)", "space_group": "Pmn2_1", "property": "band gap and magnetic moments under pressure", "method": {"name": "r²SCAN+U (U = 1 eV on Cr), from cells of slightly less and more volume with the shape and atoms relaxed, at 0 K", "program": "dft", "known_error": "In our tests of r²SCAN on nine mostly stiff crystals without moments, the gap's dE/d ln V was on average 1.0 eV from the measured one and its dE/dP 7 meV per GPa, though a soft crystal's error per GPa can be many times that, and those tests say nothing of a magnet's slopes."}, "notes": ["The remaining notes are on the crystal's structure and ground state.", "In our tests on oxides, the gap in r²SCAN with a U missed measured ones by 0.5 eV on average, and was about as often too wide as too narrow.", "r²SCAN+U can choose the wrong magnetic order, or give one to a crystal that really has none."], "values": {"gap_slope_with_pressure_meV_per_GPa": 10.8, "gap_slope_with_log_volume_eV": -1.96, "least_direct_gap_slope_with_log_volume_eV": -2.12, "log_moment_slope_with_log_volume": 0.17, "hydrostatic_bulk_modulus_GPa": 181}, "measured": ["The measured bulk modulus is 191 GPa, at 300 K, by x-ray diffraction under pressure (Shito et al., High Pressure Research, 2019).", "A bulk modulus that is fitted to volumes under pressure depends on how fast the fit lets it rise with pressure, and can be off by several per cent. At room temperature it also tends to lie below its value at 0 K.", "Measured: bulk modulus 191 GPa (300 K, synchrotron X-ray diffraction to 6.2 GPa)."], "structure": {"cell": {"a": 2.957, "b": 4.338, "c": 4.88}, "sites": [["Cr", "2a", 0, 0.2344, 0], ["O", "2a", 0, 0.4886, 0.3544], ["O", "2a", 0, 1.0114, 0.65], ["H", "2a", 0, 0.2982, 0.4809]], "relaxed_in": "r²SCAN+U (U = 1 eV on Cr)", "starting_structure": "a measured one from the Crystallography Open Database"}, "ground_state": {"method": "r²SCAN+U", "program": "dft", "energy_above_hull_meV_per_atom": 0, "band_gap_eV": 2.85, "magnetic_order": "antiferromagnetic"}, "notes_on_the_results": {"notes": ["With 2% less and more volume (steps of 0.02 in ln V), and the shape and atoms relaxed, in the same magnetic order, the pressure changes by +3.81 and −3.44 GPa, which is a bulk modulus of 181 GPa. Each 1% of volume changes a by 0.36%, b by 0.37% and c by 0.27%.", "The r²SCAN+U gap changes by +37 meV when squeezed and by −41 meV when stretched, so dE/d ln V is −1.96 eV and dE/dP is 10.8 meV per GPa.", "The least direct gap changes by +41 meV when squeezed and by −44 meV when stretched, so its dE/d ln V is −2.12 eV and its dE/dP is 11.7 meV per GPa.", "The integral of the spin density's size, which is 0.76 μB per atom, changes by −0.35% when squeezed and by +0.34% when stretched, so d ln m/d ln V is 0.17."]}, "run_times": {"this_property": ["r²SCAN+U relaxation in a fixed cell, 7 runs (16 atoms, 336 k-points, spin-polarised): from 21 s (2 steps) to 73 s (5 steps) on 16 vCPUs (AMD EPYC), summing to 5.7 min.", "r²SCAN+U single point with band energies, 3 runs (16 atoms, 336 k-points, bands at 86 k-points, spin-polarised): 18 to 24 s each on 16 vCPUs (AMD EPYC), summing to 65 s.", "Together these used 1.8 vCPU-hours."]}}